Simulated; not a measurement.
{"formula": "Ge8Te7Se", "space_group": "R3m", "property": "point defect", "of": {"defect": "Te on Se's site"}, "method": {"name": "r²SCAN+rVV10 supercell at one k-point, searched from several starting structures in PBEsol, corrected for its size, and set against HSE06's band edges, with the energies from a larger supercell of 128 atoms at four k-points", "program": "VASP 6.6.1, with our DFT code for the band edges and the permittivity, and pydefect 0.10.1 for the correction", "known_error": "This sort of defect wasn't checked systematically, but donors' levels deeper than 0.1 eV were 0.4 eV from measured ones on average, and anion vacancies' 0.6 eV; formation energies were 0.5 eV off for Schottky and Frenkel pairs, nearly all in halides, and a like calculation of neutral oxygen vacancies was 0.8 eV off; those tests had no larger supercell."}, "notes": ["Charges from +2 to −2 were calculated, in a supercell of 64 atoms whose images lie 12.0 Å apart. There, at one mean-value k-point, away from Γ, VASP relaxed twelve defect structures with PBEsol, and then, with r²SCAN+rVV10, the best at each charge that the defect held. A relaxation stops, often at its first step in the second functional, once it is predicted to gain under 4 meV more in the first or 8 meV in the second, and that gain is counted. One that runs out of steps may have up to 50 meV left. The size correction (after Kumagai and Oba) uses a static permittivity of 32 to 88 by axis, from our DFT code's perturbation theory with r²SCAN. That functional gives this crystal a direct gap of only 0.50 eV, so the permittivity is a rough one, from a coarse k-mesh that avoids the points of high symmetry.", "An electron that might trap itself beside it wasn't sought. Only the nearest neighbours are listed, so longer bonds may be left out."], "caution": "Some of these results are doubtful; see the notes after them.", "structure": {"cell": {"a": 8.284, "c": 21.624}, "sites": [["Ge", "3a", 0, 0, 0], ["Ge", "3a", 0, 0, 0.4993], ["Ge", "9b", 0.1585, 0.8415, 0.8318], ["Ge", "9b", 0.1654, 0.8346, 0.334], ["Te", "3a", 0, 0, 0.2663], ["Te", "9b", 0.1665, 0.8335, 0.0991], ["Te", "9b", 0.1666, 0.8334, 0.5991], ["Se", "3a", 0, 0, 0.7716]], "relaxed_in": "r²SCAN+rVV10", "starting_structure": "an ordered model of a disordered alloy, made by putting other elements into a structure from the Materials Project or the Crystallography Open Database and relaxing it with the learned potential PET-OMat"}, "values": {"host_band_gap_eV": 0.62, "stable_charges": [0], "transition_levels": [], "formation_energy_with_fermi_level_at_valence_band_top_eV": {"0": -0.11}, "formation_energy_with_fermi_level_in_mid_gap_eV": -0.11, "growth_for_these_energies": {"favours_the_defect": "most", "chemical_potentials_from_elements_at_0_K_eV": {"Te": -0.07, "Se": -0.42}, "in_equilibrium_with": ["the phases into which the crystal would decompose, in its place", "solid GeTe from Alexandria"]}}, "ground_state": {"method": "r²SCAN+rVV10", "program": "our DFT code", "energy_above_hull_meV_per_atom": 37, "magnetic_order": "none"}, "notes_on_the_results": {"notes": ["Its formation energy is below zero at every Fermi level, so either the crystal takes up this defect in bulk, or a competing phase that would limit it isn't listed.", "Aligned by the mean electrostatic potential, HSE06's valence-band top lies 0.08 eV below r²SCAN+rVV10's, and its conduction-band bottom 0.11 eV above r²SCAN+rVV10's, whose gap is 0.43 eV with the supercell's settings. These values leave out spin–orbit coupling, which narrows the ground state's gap by 0.08 eV. Unless it is said below, a deep level stays put while those edges move, so its depth changes by that edge's shift.", "With r²SCAN+rVV10, VASP also relaxed the states that the first supercell counted, and that come within 1 eV of being stable, in a larger supercell, of 128 atoms whose images lie 16.6 Å apart, and corrected them likewise. That changed their energies by −0.02 eV at 0. Those relaxations had one k-point, and the energies are from a last single point on a shifted 2×2×2 mesh, which is four k-points. In the first supercell the perfect crystal's atoms relaxed by 0.11 Å (root mean square) from the structure that gives its band edges, and in the larger by only 0.01 Å. So the first move is taken to be an artefact of that cell's one k-point, and those changes include undoing it. The search for the defect's site and structures, and for the charges that it holds, was made in the first cell, so a lower site or state may have been missed, and the bond lengths that are given here are rough. The results include those changes, while the structures and the energy of any state that wasn't run there are the first cell's. Counting from the valence-band top, the first cell alone gave no level in the gap.", "The defect is neutral at every Fermi level, with no level in the gap.", "At a charge of 0, it has 6 Ge at 2.77 to 3.25 Å, where Se had 6 Ge at 2.62 to 3.30 Å.", "These energies put the crystal 37 meV per atom above its competing phases of other formulas, so it is taken as level with them, which narrows the chemical potentials' range or fixes them.", "The remaining notes are on the crystal's structure and ground state.", "In r²SCAN+rVV10, a gap as narrow as this crystal's is often half the real one, or less."]}, "run_times": {"this_property": ["Our DFT code, r²SCAN single point (16 atoms, 3×3×3 k-mesh): 13 s on 4 vCPUs (Intel Xeon 6975P-C).", "Our DFT code, r²SCAN single point (16 atoms, 98 k-points): 8 s on 16 vCPUs (AMD EPYC).", "Our DFT code, r²SCAN single point with band energies (16 atoms, 4×4×4 k-mesh, bands at 51 k-points): 17 s on 16 vCPUs (AMD EPYC).", "Our DFT code, r²SCAN single point with band energies, 4 runs (16 atoms, 4×4×4 k-mesh): from 19 s (bands at 4 k-points) to 55 s (bands at 25 k-points) on 4 vCPUs (Intel Xeon), summing to 2.6 min.", "Our DFT code, HSE06 single point with band energies (16 atoms, 50 k-points, bands at 3 k-points): 10 min on 16 vCPUs (Intel Xeon).", "Our DFT code, r²SCAN DFPT permittivity and Born charges with their ground state (16 atoms, 25 k-points): 45 min on 4 vCPUs (Intel Xeon Platinum 8488C).", "Our DFT code, r²SCAN DFPT Γ-point phonons with their ground state (16 atoms, 25 k-points): 39 min on 16 vCPUs (Intel Xeon).", "pydefect, finite-size charge corrections, 11 runs: 2 to 4 s each on 4 vCPUs, summing to 30 s.", "Its runs, timed or not, include those on the perfect crystal, and any on an element, but not those behind its hull of competing phases."]}}